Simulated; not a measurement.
{"formula": "LiFeO2", "space_group": "I4_1/amd", "property": "altermagnetism and spin splitting", "method": {"name": "r²SCAN+U (U = 2.5 eV on Fe)", "program": "dft", "known_error": "Its classing of a given order agreed with a second analysis for all 137 antiferromagnets in our tests, so it is as sure as the calculated order and structure."}, "notes": ["In the calculated order, spins are opposed in half of the Fe–Fe pairs at 2.98 Å and in all at 4.05 Å. The real crystal's pattern can be another.", "The remaining notes are on the crystal's structure and ground state.", "In our tests on oxides, the gap in r²SCAN with a U missed measured ones by 0.5 eV on average, and was about as often too wide as too narrow.", "r²SCAN+U can choose the wrong magnetic order, or give one to a crystal that really has none."], "structure": {"origin_choice": 2, "cell": {"a": 4.05, "c": 8.733}, "sites": [["Li", "4a", 0, 0.75, 0.125], ["Fe", "4b", 0, 0.25, 0.375], ["O", "8e", 0, 0.25, 0.1433]], "relaxed_in": "r²SCAN+U (U = 2.5 eV on Fe)", "starting_structure": "a calculated one from the Materials Project"}, "values": {"is_altermagnet": false, "largest_spin_moment_within_a_sphere_μB": 3.96}, "measured": ["Measured: ordered moment 4.5 μB (tetragonal, for Fe, 77 K)."], "ground_state": {"method": "r²SCAN+U", "program": "dft", "energy_above_hull_meV_per_atom": 0, "magnetic_order": "antiferromagnetic"}, "notes_on_the_results": {"notes": ["It isn't an altermagnet, since a translation takes one spin's atoms to the other's, which makes the two spins' bands the same at every k-point. None of the orders that were searched is one."]}}